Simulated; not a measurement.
{"formula": "Tl6HgBr8", "space_group": "R-3", "property": "refractive index and optical absorption", "method": {"name": "r²SCAN+rVV10 by independent particles, moved to HSE06's gap, without excitons, local fields, phonons or spin–orbit coupling", "program": "dft", "known_error": "In our tests on 54 crystals with direct gaps over 1.2 eV, it missed the refractive index measured below the gap by 3% on average, while Abbe numbers were about a quarter too high, and absorption near the edge was often only half the measured."}, "notes": ["If p, d or f levels of Tl and Hg form a band edge, spin–orbit coupling mixes them, which can brighten a weak or forbidden transition, though not one that parity forbids, and can shrink the spread between polarisations.", "The onsets share the error of HSE06's gap. In our tests on 150 semiconductors to which it gave 1 to 4 eV, HSE06 missed the measured gap by 0.3 eV on average, and was up to about 1 eV too narrow in ionic ones.", "In our tests on five halides of Tl or Pb, HSE06's gap with the coupling was 0.4 to 1.0 eV narrower than the measured one.", "Coordinates of k are in the reciprocal axes of the conventional cell.", "The remaining notes are on the crystal's structure and ground state.", "Without spin–orbit coupling, the gap in r²SCAN+rVV10 of a halide of Tl or Pb is typically about 10% too narrow."], "caution": "Some of these results are doubtful; see the notes after them.", "structure": {"cell": {"a": 9.637, "c": 18.973}, "sites": [["Tl", "18f", 0.0134, 0.3992, 0.9214], ["Hg", "3a", 0, 0, 0], ["Br", "6c", 0, 0, 0.335], ["Br", "18f", 0.0028, 0.2432, 0.0844]], "relaxed_in": "r²SCAN+rVV10", "starting_structure": "a calculated one from the Alexandria database"}, "values": {"refractive_index_at_long_wavelengths": 2.23, "electronic_permittivity": 4.96, "refractive_index_at_589_nm": 2.37, "refractive_index_at_589_nm_by_polarisation": {"across c": 2.36, "along c": 2.39}, "birefringence_at_long_wavelengths": 0.008, "birefringence_at_589_nm": 0.031, "abbe_number": 9.6, "onset_of_direct_absorption_at_1_per_μm_eV": 2.82, "onset_above_band_gap_eV": 0.19, "onset_of_direct_absorption_at_10_per_μm_eV": 3.05, "direct_absorption_at_589_nm_per_μm": 0, "efficiency_of_an_ideal_solar_cell_0.5_μm_thick_by_direct_absorption_percent": 6.2}, "ground_state": {"method": "r²SCAN+rVV10", "program": "dft", "energy_above_hull_meV_per_atom": 42, "magnetic_order": "none"}, "notes_on_the_results": {"notes": ["Every transition is moved up by 0.56 eV, which makes the least direct gap 2.81 eV, as in HSE06. The band gap in HSE06 is 2.63 eV, and without phonons nothing is absorbed between the two.", "The transition across r²SCAN+rVV10's least direct gap, at a point near k = (0.07, 0.03, 1.5), is weak: its Kane energy 2|p|²/m is 0.44 eV, as a mean over polarisations (0.01 across c and 1.3 along c). The first transition at that point whose mean Kane energy is 1 eV or more lies 0.85 eV higher.", "Some polarisation reaches 1 per μm at 2.81 eV, and at 2.89 eV all of them do, a spread of 0.09 eV. By axis, it is first reached at 2.89 eV across c and 2.81 eV along c.", "Up to 10 eV, the mean ε₂, smoothed by 0.1 eV, has peaks of 1.7 at 3.1 eV and 9.4 at 5.5 eV.", "Sunlight (AM1.5G) offers 4.7 mA/cm² above the band gap of 2.63 eV, of which a film 500 nm thick on a mirror, with no reflection at its front, absorbs 2.9 by direct transitions. With only the radiative loss of a perfect absorber with that gap, a film's efficiency would be 6.2%.", "Spin–orbit coupling, which is left out, narrows the least direct gap by 0.08 eV, and may move the onsets by as much. The Abbe number would be lower, with the edge so near to blue light."]}, "run_times": {"this_property": ["HSE06 single point with band energies (15 atoms, 3×3×3 k-mesh, bands at 6 k-points): 25 s on 16 vCPUs (AMD EPYC).", "r²SCAN+rVV10 single point with independent-particle optics (15 atoms, 50 k-points, 165 bands, k·p interpolation between the k-points): 2.0 min on 4 vCPUs (Intel Xeon).", "r²SCAN+rVV10 single point with independent-particle optics (15 atoms, 50 k-points, 1 k-point for the optics, 31 empty bands): 46 s on 4 vCPUs (Intel Xeon).", "Together these used 18 vCPU-minutes."]}}